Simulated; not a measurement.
{"formula": "ZrRuB4", "space_group": "Cmmm", "property": "optical response and colour of a metal", "method": {"name": "r²SCAN", "program": "dft", "known_error": "In our tests on 21 metals, its reflectance near 633 nm missed the measured one by 4 percentage points in the median, but by 19 to 28 in copper, TiN and AuAl₂, and in an earlier test by 38 in VN."}, "notes": ["The spectrum is that of independent particles, without local fields or spin–orbit coupling. The free electrons' damping isn't calculated, but taken as 0.1 eV. The transitions between bands are smeared by 0.1 eV, and their lifetimes, which would smooth peaks and dips, are left out.", "A reflectance is a flat surface's at normal incidence, and the colour is that of its mirror reflection in daylight. They and ε are means over polarisations. The film is free-standing and has that mean ε, and the sunlight is AM1.5G. The sphere is far smaller than the wavelength, and a value for a range is a mean over photon energy.", "The lowest plasmon is taken as the first energy at which ε₁ rises through zero with an ε₂ under 2, or under 5 if that zero is sharp. The strongest peak of energy loss can lie far higher. Over 8 eV ε₁ often grazes zero, so the plasmon can be many eV wide, and another zero could have counted. Its energy hasn't been tested against measurement."], "structure": {"cell": {"a": 7.235, "b": 9.196, "c": 3.43}, "sites": [["Zr", "4i", 0, 0.2006, 0], ["Ru", "4g", 0.3106, 0, 0], ["B", "4h", 0.1181, 0, 0.5], ["B", "4j", 0, 0.4062, 0.5], ["B", "8q", 0.2217, 0.3391, 0.5]], "relaxed_in": "r²SCAN", "starting_structure": "a calculated one, made by putting other elements into a structure from the Materials Project or the Crystallography Open Database and relaxing it with the learned potential PET-OMat"}, "values": {"unscreened_plasma_energy_of_free_electrons_eV": 4.28, "least_unscreened_plasma_energy_over_polarisations_eV": 3.76, "polarisation_of_plasmon_and_onset": "along a", "lowest_plasmon_eV": 22.86, "interband_onset_eV": null, "reflectance_percent": {"450 nm": 49, "550 nm": 50, "633 nm": 52, "650 nm": 53}, "permittivity_at_633_nm": {"ε1": 3.6, "ε2": 21}, "interband_ε2": {"0.5 eV": 40, "0.75 eV": 31, "1 eV": 30, "1.25 eV": 28, "1.5 eV": 22, "2 eV": 20, "3 eV": 17, "5 eV": 10}, "colour_CIELAB": {"L*": 76, "a*": 0, "b*": 2, "C*": 2}, "sunlight_absorbed_by_an_opaque_piece_percent": 45, "daylight_through_a_10_nm_film_percent": 23, "width_of_hyperbolic_range_eV": 0.0, "absorption_of_a_small_sphere_in_water_um2_per_um3": {"400 to 700 nm": 13, "700 to 1350 nm": 5.0}, "mean_interband_ε2_from_800_to_2500_nm": 29}, "ground_state": {"method": "r²SCAN", "program": "dft", "energy_above_hull_meV_per_atom": 30, "magnetic_order": "none"}, "notes_on_the_results": {"notes": ["The free electrons' plasma energy is 4.28 eV (5.0 along a, 3.8 along b and 4.0 along c). The plasmon is given for light polarised along a, where the crystal conducts best. That polarisation's ε₁ first rises through zero at 1.82 eV, but with an ε₂ of 18 that is too damped to count as a plasmon. The lowest zero that is sharp, or has little loss, is the plasmon at 22.86 eV.", "For light polarised along a, the ε₂ of the transitions between bands is already over 1 at 0.3 eV, the lowest energy that is looked at, so no onset is given. A clear window, in which it stays under 1 just above the plasmon, is looked for only where the plasmon lies under 5 eV.", "At 633 nm, depending on the polarisation, it reflects 50% along a, 50% along b and 56% along c, a contrast of 6 points.", "The absorption of a small sphere of it in water has no strong, clear peak between 0.5 and 5 eV, but rises to 43 μm² per μm³ by 5 eV. The sphere's plasmon needs ε₁ near −3.5 and a small ε₂.", "From 5.38 eV to 7.05 eV, ε₁ is negative for one polarisation and positive for another, and that is the widest of several such stretches. But to count as hyperbolic it has to be larger in size than ε₂ in both, and no such range is 0.05 eV wide. Within that stretch it comes nearest at 6.64 eV, where ε is 1.5 + 7.3i along a, 1.5 + 6.8i along b and −2.0 + 7.8i along c."]}, "run_times": {"this_property": ["r²SCAN single point with independent-particle optics (12 atoms, 504 k-points, 252-point k-mesh for the optics, 102 bands, k·p interpolation between the k-points): 55 s on 4 vCPUs (AMD EPYC)."]}}